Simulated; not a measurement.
{"material": "amorphous SiO₂/largely crystalline HfO₂ with an oxide layer of 75% Te and 25% Zr", "family": "dipole layers between amorphous silica and largely crystalline hafnia", "design": {"dopant": "Te", "codopant": "Zr", "share": 25}, "added_cations_1e14_per_cm2": {"Te": 5.44, "Zr": 1.81}, "method": "Learned potentials made this structure. NEP89 quenched the two films, and PET-MAD relaxed them, and then, with every mass set to 25 u, melted the middle of the stack at 5000 K, held it at 3200 K for 4.5 ps, cooled it to 1400 K in 9 ps and then to 100 K, and relaxed it. r²SCAN at 500 eV (PAW, Γ point, dipole correction) then relaxed it for up to 12 steps, towards 0.12 eV/Å. Atoms tagged 0 stayed where the potentials put them, and those tagged 2 moved as one body. The undoped stacks' and crystalline oxides' values were calculated beforehand in the DFT code, with the same PAW files. A threshold shift is the vacuum step of a blank, which is the same stack with a layer of HfO₂, less this stack's.", "check_against_measurements": "This method missed its check: for six elements, differences between mean shifts were 0.32 V off, where 0.25 was allowed and predicting no change gives 0.44. That supports a large change's direction, and not its size. The other quantities are unchecked. No measured shift was compared for Te. No measured shift was compared for Zr.", "limits": "There is no silicon channel, gate metal or fixed charge, and the layer was put at the interface by hand. The potentials have no explicit long-range electrostatics. PET-MAD's energies favour large dipoles more than r²SCAN's do, so it probably exaggerates differences between layers. The slab's free faces can set its gap. The melt's height is fixed by an assumed volume for each oxide, which the added thickness mostly repeats.", "note": "This is one small glass. Its step scatters from glass to glass by 0.6 to 1.2 V, depending on the layer, so only the mean of many is a prediction. A state's shares are as the DFT code divides it among the atoms, and another division would give other shares.", "zero_of_the_shifts": "The blank only adds HfO₂ to HfO₂, which should shift nothing, yet its vacuum step lies 0.26 ± 0.05 V from that of the stack with no layer, for an unknown cause. So the zero of these shifts is unsure by about that much, and those from the blank were mostly more negative than the measured ones.", "threshold_shift_of_all_cells_V": {"mean": -0.697, "standard_error": 0.067, "cells": 126, "mean_from_the_stack_with_no_layer": -0.439}, "r2SCAN": {"vacuum_step_hafnia_less_silica_eV": -1.188, "slab_gap_eV": 3.557, "highest_filled_state_shares": {"O": 0.77, "Si": 0.0, "Hf": 0.04, "Te": 0.19, "Zr": 0.0}, "lowest_empty_state_shares": {"O": 0.47, "Si": 0.0, "Hf": 0.06, "Te": 0.45, "Zr": 0.02}, "threshold_shift_V": -0.739, "largest_force_left_eV_per_angstrom": 0.099, "dopants": {"Te": {"effective_coordination_number": 3.19, "oxygen_bond_angstrom": 1.912, "share_of_its_oxygens_on_Si": 0.26, "share_of_its_oxygens_on_Hf": 0.63}, "Zr": {"effective_coordination_number": 4.97, "oxygen_bond_angstrom": 2.053, "share_of_its_oxygens_on_Si": 0.67, "share_of_its_oxygens_on_Hf": 0.11}}, "Si_O_Si_bridges": 42, "oxygens_on_one_Si": 12, "O_O_bonds": 0}, "structure_from_the_learned_potentials": {"cell_angstrom": [10.5, 10.5, 30.0], "elements": "O O O O Si O O Si Si Si O O Si O O O O Si Si O O O O O Si Si O Si O O O O O Si Si Si O Si Si Si Si O O O O O O Si O O O O O O O O O O Si Si Si O O Si O O Si O O O Si O O O O O Hf O O Hf O O O O Hf O O O O O O O Hf O Hf O Hf O O Hf O O Hf Hf Hf Hf O Hf Hf O O Hf O O Hf O O O O O O Hf Hf O Hf O O O O O Hf Hf Hf O O Hf O Hf O O Hf O O O O O O O Te O O O O O Te Te O O Te Zr O Te O O Zr O O Te", "tags": "101101000001100010010001011001010111111110001101100101011110111010010001211112222122122111112211122211121112211212122121211121121212222212211222111111111111111111111111", "positions_angstrom": [[2.756, 7.018, 10.054], [8.428, 9.501, 7.498], [1.189, 2.513, 9.727], [3.851, 4.207, 13.595], [6.46, 1.243, 6.021], [6.516, 9.306, 12.27], [7.334, 5.438, 5.738], [0.918, 10.482, 6.535], [5.293, 10.36, 8.266], [8.407, 6.592, 6.197], [3.147, 2.494, 6.104], [9.392, 5.278, 12.712], [6.719, 8.139, 11.182], [2.041, 4.934, 6.074], [6.105, 4.55, 7.988], [6.341, 0.931, 7.614], [5.219, 0.147, 9.852], [0.314, 2.493, 8.348], [7.405, 8.448, 8.193], [1.848, 9.89, 10.238], [0.814, 1.424, 7.258], [8.409, 8.034, 5.366], [5.873, 8.886, 7.805], [4.653, 5.179, 10.225], [0.693, 5.272, 6.942], [3.079, 1.477, 15.722], [5.672, 1.651, 12.183], [3.574, 0.929, 6.15], [9.287, 2.164, 8.741], [5.304, 2.761, 9.803], [3.861, 0.274, 7.625], [3.812, 10.066, 12.106], [2.281, 0.068, 5.637], [0.575, 9.43, 9.338], [3.085, 5.619, 13.521], [0.409, 5.087, 12.242], [6.98, 7.597, 16.811], [1.218, 6.662, 9.695], [9.017, 1.205, 10.025], [7.921, 5.87, 13.096], [2.287, 10.23, 11.765], [7.872, 6.982, 7.689], [10.147, 10.115, 5.587], [5.003, 0.852, 5.351], [3.173, 6.309, 15.008], [0.242, 7.934, 9.814], [0.218, 3.897, 7.607], [5.895, 1.452, 10.555], [0.868, 3.557, 12.247], [9.927, 5.966, 6.171], [1.153, 6.205, 8.17], [5.274, 7.675, 10.59], [7.592, 0.254, 5.361], [1.825, 1.261, 12.0], [3.555, 4.084, 8.115], [7.465, 1.214, 10.34], [1.48, 5.757, 13.268], [7.462, 6.887, 11.922], [0.799, 2.273, 11.309], [6.264, 4.364, 6.356], [4.123, 6.597, 10.803], [9.779, 10.317, 9.701], [0.629, 5.581, 10.724], [4.898, 4.13, 9.028], [9.756, 1.782, 11.348], [6.743, 2.852, 5.906], [3.355, 4.049, 6.489], [6.821, 4.675, 13.261], [0.94, 9.397, 7.739], [4.732, 4.597, 5.801], [8.635, 9.6, 5.888], [7.534, 8.529, 9.816], [4.598, 9.585, 22.833], [5.66, 6.135, 18.958], [8.378, 6.034, 18.927], [3.193, 4.286, 20.968], [9.675, 4.336, 19.37], [7.367, 0.839, 24.593], [2.069, 9.583, 22.627], [0.827, 2.586, 24.215], [7.366, 7.841, 24.605], [5.114, 2.662, 19.223], [7.366, 4.334, 24.599], [4.923, 4.339, 24.642], [1.866, 9.525, 20.505], [4.923, 7.833, 24.644], [4.602, 2.588, 22.828], [5.903, 7.881, 20.732], [2.482, 3.481, 18.628], [8.417, 4.39, 21.002], [4.22, 1.535, 14.542], [4.102, 7.672, 17.151], [6.072, 2.586, 24.222], [9.845, 9.585, 22.836], [6.806, 2.635, 20.523], [0.663, 0.732, 20.792], [4.531, 0.699, 18.926], [4.924, 0.838, 24.644], [7.318, 6.094, 22.644], [6.07, 9.585, 24.225], [0.401, 9.525, 18.963], [0.677, 7.833, 20.736], [7.064, 9.691, 16.988], [0.821, 6.086, 24.218], [1.811, 2.649, 20.54], [9.746, 7.763, 19.209], [8.502, 0.75, 20.919], [3.483, 7.836, 23.113], [6.066, 6.087, 24.225], [0.628, 4.349, 20.863], [9.682, 7.592, 16.974], [8.73, 7.837, 23.126], [5.884, 4.434, 20.774], [7.316, 9.587, 22.64], [4.404, 4.538, 19.244], [4.6, 6.088, 22.825], [10.179, 4.34, 24.646], [3.859, 9.01, 14.543], [2.12, 7.839, 24.591], [3.189, 1.017, 20.694], [9.846, 6.089, 22.832], [1.741, 6.086, 20.569], [7.063, 9.506, 20.473], [5.723, 9.448, 18.637], [3.486, 4.337, 23.11], [3.23, 9.519, 19.056], [6.306, 1.1, 17.549], [2.073, 2.588, 22.627], [3.092, 6.174, 19.109], [2.12, 4.333, 24.584], [4.399, 7.808, 19.256], [3.488, 0.836, 23.11], [8.734, 4.338, 23.125], [10.18, 0.837, 24.644], [9.849, 2.59, 22.832], [0.825, 9.583, 24.217], [8.489, 7.805, 20.93], [8.737, 0.837, 23.122], [2.12, 0.834, 24.581], [1.912, 0.385, 15.223], [7.054, 6.11, 20.503], [2.07, 6.092, 22.631], [10.177, 7.834, 24.649], [7.322, 2.592, 22.638], [6.687, 2.459, 15.058], [8.265, 9.299, 18.827], [3.595, 1.1, 17.186], [6.31, 9.852, 15.203], [4.801, 6.331, 16.104], [4.384, 4.73, 17.049], [3.207, 7.848, 21.008], [0.179, 2.514, 19.292], [1.45, 9.289, 12.886], [3.834, 6.5, 12.395], [9.796, 0.731, 19.372], [1.712, 4.275, 17.029], [2.166, 2.863, 15.809], [0.373, 6.019, 19.016], [2.021, 9.06, 14.712], [5.534, 3.135, 13.617], [8.557, 0.637, 16.525], [8.366, 6.387, 16.437], [8.057, 2.853, 18.968], [8.156, 6.713, 14.499], [5.253, 10.23, 13.539], [10.359, 3.991, 17.247], [5.976, 0.719, 20.546], [7.614, 2.268, 16.76]]}, "structure_after_r2SCAN": {"cell_angstrom": [10.5, 10.5, 30.0], "elements": "O O O O Si O O Si Si Si O O Si O O O O Si Si O O O O O Si Si O Si O O O O O Si Si Si O Si Si Si Si O O O O O O Si O O O O O O O O O O Si Si Si O O Si O O Si O O O Si O O O O O Hf O O Hf O O O O Hf O O O O O O O Hf O Hf O Hf O O Hf O O Hf Hf Hf Hf O Hf Hf O O Hf O O Hf O O O O O O Hf Hf O Hf O O O O O Hf Hf Hf O O Hf O Hf O O Hf O O O O O O O Te O O O O O Te Te O O Te Zr O Te O O Zr O O Te", "tags": "101101000001100010010001011001010111111110001101100101011110111010010001211112222122122111112211122211121112211212122121211121121212222212211222111111111111111111111111", "positions_angstrom": [[2.779, 7.063, 9.965], [8.428, 9.501, 7.498], [1.208, 2.501, 9.711], [3.831, 4.263, 13.524], [6.46, 1.243, 6.021], [6.561, 9.284, 12.214], [7.334, 5.438, 5.738], [0.918, 10.482, 6.535], [5.293, 10.36, 8.266], [8.407, 6.592, 6.197], [3.147, 2.494, 6.104], [9.377, 5.148, 12.569], [6.744, 8.116, 11.134], [2.041, 4.934, 6.074], [6.105, 4.55, 7.988], [6.341, 0.931, 7.614], [5.238, 0.148, 9.844], [0.314, 2.493, 8.348], [7.405, 8.448, 8.193], [1.843, 9.886, 10.207], [0.814, 1.424, 7.258], [8.409, 8.034, 5.366], [5.873, 8.886, 7.805], [4.638, 5.175, 10.224], [0.693, 5.272, 6.942], [3.123, 1.505, 15.563], [5.684, 1.654, 12.127], [3.574, 0.929, 6.15], [9.287, 2.164, 8.741], [5.312, 2.761, 9.777], [3.861, 0.274, 7.625], [3.838, 10.001, 12.002], [2.281, 0.068, 5.637], [0.566, 9.421, 9.33], [3.053, 5.666, 13.449], [0.427, 5.043, 12.195], [7.17, 7.603, 16.574], [1.235, 6.674, 9.68], [9.036, 1.2, 10.022], [7.954, 5.83, 12.978], [2.308, 10.203, 11.722], [7.872, 6.982, 7.689], [10.147, 10.115, 5.587], [5.003, 0.852, 5.351], [3.205, 6.415, 14.896], [0.239, 7.928, 9.821], [0.218, 3.897, 7.607], [5.92, 1.458, 10.514], [0.942, 3.533, 12.223], [9.927, 5.966, 6.171], [1.153, 6.205, 8.17], [5.299, 7.668, 10.533], [7.592, 0.254, 5.361], [1.881, 1.241, 11.975], [3.555, 4.084, 8.115], [7.487, 1.212, 10.334], [1.433, 5.75, 13.266], [7.485, 6.838, 11.811], [0.844, 2.245, 11.293], [6.264, 4.364, 6.356], [4.12, 6.622, 10.739], [9.776, 10.308, 9.689], [0.702, 5.563, 10.702], [4.898, 4.13, 9.028], [9.797, 1.766, 11.339], [6.743, 2.852, 5.906], [3.355, 4.049, 6.489], [6.812, 4.687, 13.193], [0.94, 9.397, 7.739], [4.732, 4.597, 5.801], [8.635, 9.6, 5.888], [7.57, 8.541, 9.798], [4.877, 9.706, 22.507], [5.926, 6.265, 18.681], [8.636, 6.152, 18.624], [3.463, 4.401, 20.636], [9.93, 4.44, 19.065], [7.646, 0.96, 24.267], [2.348, 9.704, 22.301], [1.106, 2.706, 23.889], [7.646, 7.962, 24.278], [5.383, 2.782, 18.894], [7.646, 4.455, 24.273], [5.202, 4.46, 24.315], [2.124, 9.633, 20.193], [5.202, 7.954, 24.318], [4.881, 2.708, 22.502], [6.174, 8.002, 20.461], [2.729, 3.629, 18.306], [8.674, 4.501, 20.688], [4.212, 1.554, 14.348], [4.346, 7.817, 16.894], [6.351, 2.707, 23.896], [10.124, 9.706, 22.51], [7.076, 2.77, 20.191], [0.935, 0.85, 20.452], [4.807, 0.812, 18.659], [5.204, 0.959, 24.318], [7.597, 6.215, 22.318], [6.349, 9.706, 23.899], [0.657, 9.646, 18.646], [0.947, 7.941, 20.407], [7.283, 9.701, 16.724], [1.101, 6.207, 23.892], [2.086, 2.77, 20.223], [10.017, 7.873, 18.892], [8.805, 0.861, 20.559], [3.763, 7.956, 22.786], [6.345, 6.207, 23.899], [0.89, 4.449, 20.55], [9.861, 7.635, 16.659], [9.01, 7.958, 22.8], [6.14, 4.55, 20.459], [7.596, 9.708, 22.314], [4.684, 4.661, 18.898], [4.88, 6.208, 22.499], [10.458, 4.46, 24.32], [3.881, 9.042, 14.445], [2.399, 7.96, 24.265], [3.471, 1.149, 20.398], [10.126, 6.21, 22.506], [2.014, 6.185, 20.248], [7.336, 9.618, 20.166], [5.983, 9.538, 18.381], [3.766, 4.458, 22.784], [3.497, 9.638, 18.773], [6.625, 1.152, 17.334], [2.352, 2.709, 22.301], [3.358, 6.282, 18.787], [2.399, 4.454, 24.258], [4.667, 7.917, 18.973], [3.768, 0.957, 22.784], [9.014, 4.459, 22.798], [10.459, 0.958, 24.318], [10.128, 2.71, 22.506], [1.104, 9.704, 23.891], [8.77, 7.921, 20.613], [9.016, 0.958, 22.796], [2.399, 0.954, 24.255], [1.964, 0.364, 15.201], [7.306, 6.228, 20.208], [2.35, 6.213, 22.305], [10.457, 7.955, 24.322], [7.601, 2.712, 22.312], [6.716, 2.403, 14.876], [8.53, 9.379, 18.512], [3.784, 1.234, 16.985], [6.312, 9.831, 15.058], [4.974, 6.545, 15.746], [4.755, 4.912, 16.69], [3.464, 7.952, 20.694], [0.449, 2.62, 18.956], [1.468, 9.293, 12.853], [3.769, 6.555, 12.314], [10.081, 0.851, 19.025], [1.894, 4.38, 16.737], [2.189, 2.867, 15.623], [0.641, 6.12, 18.698], [2.058, 9.056, 14.66], [5.507, 3.163, 13.526], [8.728, 0.591, 16.08], [8.549, 6.384, 16.252], [8.302, 3.024, 18.625], [8.293, 6.7, 14.327], [5.269, 10.25, 13.419], [10.552, 4.149, 16.95], [6.26, 0.843, 20.256], [7.873, 2.247, 16.402]]}, "run_times": ["melt and quench of 2 cells with the learned potential PET-MAD, 64 runs (168 atoms): 2,189 to 7,628 s each on 4 vCPUs (AMD EPYC, Intel Xeon).", "r²SCAN relaxation, 128 runs (168 atoms): 124 to 956 s each on 16 vCPUs (AMD EPYC, Intel Xeon).", "HSE06 single point, 3 runs (168 atoms): 392 to 545 s each on 16 vCPUs (AMD EPYC)."]}